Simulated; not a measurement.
{"formula": "Li2InSbBr6", "space_group": "R-3", "property": "band gap", "method": {"name": "HSE06, without phonons or spin–orbit coupling, but for the values that name the coupling", "program": "dft", "known_error": "In our tests on 31 oxides and halides of Zn, Cd, Ga, In, Ge, Sn or Sb, HSE06's gap was nearly always narrower than the measured one, by 0.55 eV on average."}, "notes": ["The change that spin–orbit coupling makes to the gap is from HSE06 made self-consistent with it.", "Coordinates of k are in the reciprocal axes of the conventional cell."], "values": {"band_gap_eV": 2.44, "gap_type": "indirect", "valence_top_at": "Γ", "conduction_bottom_at": "zone-boundary point k = (0, 0.5, 1)", "least_direct_gap_eV": 2.51, "least_direct_gap_at": "Γ", "band_gap_with_spin_orbit_eV": 2.23, "gap_type_with_spin_orbit": "direct, or nearly so", "least_direct_gap_with_spin_orbit_eV": 2.23}, "structure": {"cell": {"a": 6.868, "c": 23.082}, "sites": [["Li", "6c", 0, 0, 0.169], ["In", "3a", 0, 0, 0], ["Sb", "3b", 0, 0, 0.5], ["Br", "18f", -0.0048, 0.3369, 0.5679]], "relaxed_in": "r²SCAN+rVV10", "starting_structure": "a calculated one from the Alexandria database"}, "ground_state": {"method": "r²SCAN+rVV10", "program": "dft", "energy_above_hull_meV_per_atom": 110, "band_gap_eV": 2.06, "band_gap_with_spin_orbit_eV": 1.87, "magnetic_order": "none"}, "run_times": {"this_property": ["HSE06 single point, 2 runs (10 atoms): 6 s (16 k-points) and 10 s (32 k-points) on 16 vCPUs (Intel Xeon).", "HSE06+SOC single point (10 atoms, 16 k-points): 32 s on 16 vCPUs (Intel Xeon).", "Together these used 13 vCPU-minutes."]}}